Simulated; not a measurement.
{"formula": "Rh5Zn", "space_group": "P4/mmm", "property": "Bader charges", "method": {"name": "r²SCAN, with Bader's analysis of the density", "program": "our DFT code", "known_error": "In our tests on over 100 crystals, our DFT code's and VASP's mean charges of an element differed by 0.01 e in the median, and by about 0.3 e at most, in perchlorates, where our DFT code's match a calculation with all the electrons."}, "notes": ["Sites are numbered by element in the order of the structure's list, and are given only where an element's atoms differ by 0.05 e or more.", "A Bader charge is not an oxidation state: in a salt it's usually smaller, and in an alloy it also counts how the atoms share the space.", "Our own script averages the atoms' charges, and gives any maximum of the density on a bond between two like atoms of a non-metal or metalloid to those atoms.", "Electrons between the atoms, as in an electride, count as an atom's unless the density has a maximum there."], "values": {"mean_charges_e": {"Rh": -0.08, "Zn": 0.4}, "charges_of_unlike_sites_e": {"Rh1": 0.0, "Rh2": -0.21, "Rh3": 0.02}, "mean_basin_volumes_Å3": {"Rh": 14.2, "Zn": 10.9}}, "structure": {"cell": {"a": 2.708, "c": 11.155}, "sites": [["Rh", "1a", 0, 0, 0], ["Rh", "2g", 0, 0, 0.3362], ["Rh", "2h", 0.5, 0.5, 0.1697], ["Zn", "1d", 0.5, 0.5, 0.5]], "relaxed_in": "r²SCAN", "starting_structure": "a calculated one from the Alexandria database"}, "ground_state": {"method": "r²SCAN", "program": "our DFT code", "energy_above_hull_meV_per_atom": 46, "magnetic_order": "none"}, "run_times": {"this_property": ["Our DFT code, r²SCAN single point with Bader charges (6 atoms, 972 k-points): 10 s on 4 vCPUs (AMD EPYC)."]}}